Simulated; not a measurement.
{"formula": "Rb6AuI5", "space_group": "C2/m", "property": "Bader charges", "method": {"name": "r²SCAN+rVV10, with Bader's analysis of the density", "program": "our DFT code", "known_error": "In our tests on over 100 crystals, our DFT code's and VASP's mean charges of an element differed by 0.01 e in the median, and by about 0.3 e at most, in perchlorates, where our DFT code's match a calculation with all the electrons."}, "notes": ["A Bader charge is not an oxidation state: in a salt it's usually smaller, and in an alloy it also counts how the atoms share the space.", "Our own script averages the atoms' charges, and gives any maximum of the density on a bond between two like atoms of a non-metal or metalloid to those atoms.", "The values leave out spin–orbit coupling.", "The remaining notes are on the crystal's structure and ground state.", "In our tests on compounds of Rh, Ir, Pd, Pt or Au with oxygen or a halogen, the gap in r²SCAN+rVV10 was typically 30 to 50% narrower than HSE06's, which may itself be too wide.", "With spin–orbit coupling a gap in r²SCAN+rVV10 is usually too narrow, so it needn't be nearer the real one than the gap without."], "values": {"mean_charges_e": {"Rb": 0.82, "Au": -0.81, "I": -0.82}, "mean_basin_volumes_Å3": {"Rb": 30.6, "Au": 56.3, "I": 63.9}}, "structure": {"cell": {"a": 8.861, "b": 15.347, "c": 8.861, "beta": 109.5}, "sites": [["Rb", "4i", 0.2417, 0, 0.7534], ["Rb", "8j", 0.2433, 0.1621, 0.2442], ["Au", "2a", 0, 0, 0], ["I", "2d", 0, 0.5, 0.5], ["I", "4g", 0, 0.334, 0], ["I", "4h", 0, 0.1699, 0.5]], "relaxed_in": "r²SCAN+rVV10", "starting_structure": "a calculated one from the Alexandria database"}, "ground_state": {"method": "r²SCAN+rVV10", "program": "our DFT code", "energy_above_hull_meV_per_atom": 23, "magnetic_order": "none"}, "run_times": {"this_property": ["Our DFT code, r²SCAN+rVV10 single point with Bader charges (12 atoms, 84 k-points): 28 s on 16 vCPUs (Intel Xeon)."]}}